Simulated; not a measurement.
{"formula": "CaGeSi", "space_group": "R-3m", "property": "orbital make-up of the electronic states", "method": {"name": "r²SCAN, with Löwdin's projections of the states", "program": "our DFT code", "known_error": "In our tests on 61 crystals, our DFT code and VASP agreed within 0.05 eV on a centre and 1 point on a share nine times in ten, but another choice of orbitals often changes a share by 10 to 60% of itself, and typically moves a centre by 0.1 eV, or by 0.3 for an early metal's d and 0.7 for a metal's p."}, "notes": ["Our DFT code projects the states on free atoms' orbitals, made orthogonal by Löwdin's method, and our own script averages over energy, so counts and shares are approximate.", "A shell's centre is the mean energy of the middle 80% of its filled states, over all its element's atoms, and its marks are the means around their 10% and 90% points. Its count includes its share of the bonds, so a formally empty shell has one too.", "Energies are from the Fermi level, and states are counted down to −17 eV. A shell may have gaps between its marks, so its centre is a mean and needn't be a level. Weight in a distant band can pull a mark far out, and the centre too.", "Densities of states are of both spins, and are converged to about 5%, except beside narrow peaks and in dips. Those at the Fermi level are averaged over about 0.1 eV, so beside a steep edge they take in its tail.", "The rest of the states lies in shells that aren't named, such as most elements' outer s, or in no orbital, as between the atoms. Most metals' empty p shells aren't projected on, so their neighbours' counts and shares take in part of that weight.", "The empty d shell of Ca is projected on for the shares, and not for the counts.", "The d shell of Ca is wide enough to take in part of the neighbours' states, so its weight at the Fermi level can be too high."], "caution": "The crystal's structure or ground state is in some doubt; see the notes after the results.", "structure": {"cell": {"a": 3.9, "c": 31.569}, "sites": [["Ca", "3a", 0, 0, 0], ["Ca", "3b", 0, 0, 0.5], ["Ge", "6c", 0, 0, 0.0998], ["Si", "6c", 0, 0, 0.4006]], "relaxed_in": "r²SCAN", "starting_structure": "a calculated one from the Alexandria database"}, "values": {"filled_shells": {"Ge 4s": {"electrons_per_atom": 1.5, "centre_eV": -9.16, "lower_mark_eV": -11.6, "upper_mark_eV": -4.5}, "Ge 4p": {"electrons_per_atom": 3.2, "centre_eV": -3.47, "lower_mark_eV": -7.8, "upper_mark_eV": -1.5}, "Si 3p": {"electrons_per_atom": 3.1, "centre_eV": -3.33, "lower_mark_eV": -8.3, "upper_mark_eV": -1.5}}, "states_at_the_fermi_level_per_eV_per_atom": 0.17, "mean_states_per_eV_per_atom_in_ranges_from_the_fermi_level": {"−1.5 to 0 eV": 0.16, "−0.3 to 0 eV": 0.076, "0 to 0.3 eV": 0.33, "0 to 1.5 eV": 0.44}, "shares_at_the_fermi_level_percent": {"Ca 3d": 53, "Si 3p": 14, "Ge 4p": 13, "Ge 4s": 4, "the rest": 17}, "states_at_the_fermi_level_per_eV_per_atom_of_its_element": {"Ca 3d": 0.27, "Ge 4s": 0.02, "Ge 4p": 0.066, "Si 3p": 0.075}}, "ground_state": {"method": "r²SCAN", "program": "our DFT code", "energy_above_hull_meV_per_atom": 21, "magnetic_order": "none"}, "notes_on_the_results": {"notes": ["Within 1.5 eV of the Fermi level the density of states, per eV and atom and averaged over about 0.1 eV, is highest (0.50) at +1.00 eV. Within 1.5 eV of the Fermi level it is lowest (0.047) at −0.25 eV.", "The remaining notes are on the crystal's structure and ground state.", "Another structure of this formula, one from OQMD in space group R-3m too but with its atoms arranged differently, lies 11 meV per atom below the crystal."]}, "run_times": {"this_property": ["Our DFT code, r²SCAN single point with density of states, 2 runs (6 atoms, 11×11×11 k-mesh, 20×20×20 k-mesh for the density of states): 26 to 34 s each on 16 vCPUs (Intel Xeon).", "Of these, the runs added for the analysis of the shells (methods run: r²SCAN) used 9.1 vCPU-minutes.", "Of these, the runs added for the analysis of the Fermi level (methods run: r²SCAN) used 6.9 vCPU-minutes.", "A calculation may also rest on runs that weren't added for it."]}}